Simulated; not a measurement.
{"series": "Exchange of hydroxide, oxide or water for C₅H₈O₂, to give Zr(IV) with n × acetylacetonate, at a net charge of 0", "what_changes": "the number of ligands, n", "about": "These values are gathered from the members' own records, and the series may have further members that aren't given here. A pair of members is compared in the methods that have both. The methods disagree on it if two put it in opposite orders, each by more than any stated margin, and it's otherwise too close to tell if one is within that margin. Signs are counted likewise. A percentage is null where the mean size is within the margin. Agreement between methods doesn't show that they're right.", "quantities": [{"quantity": "log₁₀ K of exchange, with 12 outer waters", "methods_and_checks": ["Single points in def2-TZVPD and SMD water, with any CCSD(T) in a local approximation (DLPNO) and near its basis limit, on B3LYP-D4's structures and vibrations of the lowest forms that a learned potential proposed, at 25 °C. Any CCSD(T) has ωB97M-V's outer waters. All methods share their arrangements, which scatter by about 6 kJ/mol a solute, so small differences between members may be chance. We found too few measured constants of this sort to check it. As a rough guide, this is the check of our binding constants. Against 553 binding constants that were measured, or follow from measured constants, ωB97M-V's values with 12 outer waters were 2.5 powers of ten off on average (50% of their mean size), with a mean error of +1.8."], "members": [{"member": "n = 1", "note": "[Zr(OH)₄(H₂O)₂] + C₅H₈O₂ ⇌ [Zr(C₅H₇O₂)(OH)₃(H₂O)] + 2 H₂O.", "ωB97M-V": 6.7, "PBE0-D3(BJ)": 9.2, "r²SCAN-D4": 9.2, "CCSD(T)": 6.2}, {"member": "n = 2", "note": "[Zr(C₅H₇O₂)(OH)₃(H₂O)] + C₅H₈O₂ ⇌ [Zr(C₅H₇O₂)₂(OH)₂] + 2 H₂O.", "ωB97M-V": 3.4, "PBE0-D3(BJ)": 5.4, "r²SCAN-D4": 5.6}], "agreement": {"margin": 0.5, "all methods": {"on_each_member's_sign": {"agree": 2, "disagree": 0}, "on_each_pair's_order": {"agree": 1, "disagree": 0}}, "PBE0-D3(BJ) against ωB97M-V": {"on_each_member's_sign": {"agree": 2, "disagree": 0}, "on_each_pair's_order": {"agree": 1, "disagree": 0}, "mean_difference": 2.25, "mean_absolute_difference_as_percent_of_the_mean_size": 44.6, "mean_absolute_difference_in_changes_between_members_as_percent_of_their_mean_size": 15.2}, "r²SCAN-D4 against ωB97M-V": {"on_each_member's_sign": {"agree": 2, "disagree": 0}, "on_each_pair's_order": {"agree": 1, "disagree": 0}, "mean_difference": 2.35, "mean_absolute_difference_as_percent_of_the_mean_size": 46.5, "mean_absolute_difference_in_changes_between_members_as_percent_of_their_mean_size": 9.1}}}, {"quantity": "log₁₀ K of exchange, with no outer waters", "methods_and_checks": ["Single points in def2-TZVPD and SMD water, with any CCSD(T) in a local approximation (DLPNO) and near its basis limit, on B3LYP-D4's structures and vibrations of the lowest forms that a learned potential proposed, at 25 °C. Each species' form was chosen by ωB97M-V, allowing for outer waters, and so needn't be its lowest without them, or in another method. We found too few measured constants of this sort to check it. As a rough guide, this is the check of our binding constants. Against 553 binding constants that were measured, or follow from measured constants, ωB97M-V's values with no outer waters were 9.3 powers of ten off on average (185% of their mean size), with a mean error of +9.3."], "members": [{"member": "n = 1", "note": "[Zr(OH)₄(H₂O)₂] + C₅H₈O₂ ⇌ [Zr(C₅H₇O₂)(OH)₃(H₂O)] + 2 H₂O.", "ωB97M-V": 7.7, "PBE0-D3(BJ)": 9.7, "r²SCAN-D4": 10.2, "LC-ωPBE-D3(BJ)": 7.0, "CCSD(T)": 7.1}, {"member": "n = 2", "note": "[Zr(C₅H₇O₂)(OH)₃(H₂O)] + C₅H₈O₂ ⇌ [Zr(C₅H₇O₂)₂(OH)₂] + 2 H₂O.", "ωB97M-V": 5.1, "PBE0-D3(BJ)": 6.9, "r²SCAN-D4": 7.5, "LC-ωPBE-D3(BJ)": 4.3}], "agreement": {"margin": 0.5, "all methods": {"on_each_member's_sign": {"agree": 2, "disagree": 0}, "on_each_pair's_order": {"agree": 1, "disagree": 0}}, "PBE0-D3(BJ) against ωB97M-V": {"on_each_member's_sign": {"agree": 2, "disagree": 0}, "on_each_pair's_order": {"agree": 1, "disagree": 0}, "mean_difference": 1.9, "mean_absolute_difference_as_percent_of_the_mean_size": 29.7, "mean_absolute_difference_in_changes_between_members_as_percent_of_their_mean_size": 7.7}, "r²SCAN-D4 against ωB97M-V": {"on_each_member's_sign": {"agree": 2, "disagree": 0}, "on_each_pair's_order": {"agree": 1, "disagree": 0}, "mean_difference": 2.45, "mean_absolute_difference_as_percent_of_the_mean_size": 38.3, "mean_absolute_difference_in_changes_between_members_as_percent_of_their_mean_size": 3.8}, "LC-ωPBE-D3(BJ) against ωB97M-V": {"on_each_member's_sign": {"agree": 2, "disagree": 0}, "on_each_pair's_order": {"agree": 1, "disagree": 0}, "mean_difference": -0.75, "mean_absolute_difference_as_percent_of_the_mean_size": 11.7, "mean_absolute_difference_in_changes_between_members_as_percent_of_their_mean_size": 3.8}}}, {"quantity": "the product's shortest bond from the centre to that ligand, in Å", "methods_and_checks": ["B3LYP-D4 in C-PCM water, with no outer waters. Each species' form was chosen by ωB97M-V, allowing for outer waters, and so needn't be its lowest without them, or in another method."], "members": [{"member": "n = 1", "note": "In [Zr(C₅H₇O₂)(OH)₃(H₂O)].", "B3LYP-D4": 2.174}, {"member": "n = 2", "note": "In [Zr(C₅H₇O₂)₂(OH)₂].", "B3LYP-D4": 2.133}]}]}